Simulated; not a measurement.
{"title": "A matched pair for the selective deposition of Mo: MoCl₅, with no inhibitor, on Mo(110) and on H-terminated Si₃N₄", "precursor": "MoCl₅ [molybdenum pentachloride]", "co-reactant": "H₂ [hydrogen]", "series": ["Selective deposition: each precursor, with no inhibitor, on two surfaces. The first is bare Mo(110), and the second is β-Si₃N₄(0001) with 6.0 Si–H and 6.0 NH per nm²", "Selective deposition: MoCl₅ [molybdenum pentachloride], with no inhibitor, on two surfaces. The first is bare Mo(110), and the second is each member in turn"], "method": "Plane-wave PAW DFT, on periodic slabs. Learned potentials quenched any glass and proposed the poses and paths, and r²SCAN+rVV10 refined the lowest, so it gives the structures, bond lengths and charges. The other functionals' energies are single points on those structures, with hybrids only where the slab has a gap. A lower pose or path may exist, and only a few sorts of first reaction were searched.", "known_errors": "Such calculations failed our test of whether they predict a measured selectivity. A kinetic rule, which we fixed beforehand, turned their energies into a call of growth on one surface, on the other, or with no selectivity. It was right for 22 of 50 published cases (44%), where always saying “no selectivity” is right for 25. Of the 25 selective cases it got 6 and had 3 backwards, and it called 9 of the other 25 selective. Where all the functionals agreed it was right for 19 of 38. On 24 further cases it got 11, as does that same guess. This tests the slabs, the energies and that rule together, and says nothing of any one energy's accuracy. The simpler comparisons of rates that are given here weren't tested themselves, and neither they nor the methods' agreement should be read as a forecast of whether or where a film grows. Each surface is one small, ideal patch, which is taken to stay as it is. A rate is that of the most reactive site that was found, however scarce, so a face with few such sites can seem as reactive as one with many. Steps, grain boundaries, dirt, later reactions, the precursor's decomposition in the gas and the growth of nuclei are left out, so a ratio of first steps' rates isn't a film's selectivity. This method's transition states missed our check against measurements: r²SCAN+rVV10 put 18 of 19, mostly of small molecules on silicon and metals, lower against the gas than experiments do, and was off by 0.38 eV on average (76% of their mean size, or 3.7 decades in a rate at 250 °C), and rev-vdW-DF2 by 0.30 eV (59%). A second check judged r²SCAN+rVV10's mean errors by pass marks that we fixed beforehand. Its measurements are mostly of small molecules, and its desorptions mostly of weakly bound ones, near 200 K. The 55 free-energy barriers to desorption from metals were 22% off, mostly too high, which passes, but is no better than guessing one value for all (rev-vdW-DF2 was 30% off, mostly too low, and misses). Without Au and Ag r²SCAN+rVV10's error is 32%, which would miss. The 31 on bare oxides and graphite were 18% off, which passes (rev-vdW-DF2 was 29% off, and misses). The 20 prefactors of desorption were 1.5 decades off, mostly too high, which only just passes, but is no better than guessing one value for all. The 16 free-energy barriers to a first reaction on metals were 26% off, mostly too low, which misses (rev-vdW-DF2 was 26% off, mostly too low, and misses). The 14 free-energy barriers to a layer's decomposition on metals were 51% off, mostly too high, which misses, and is no better than guessing one value for all (rev-vdW-DF2 was 50% off, and misses). The worst was four times too high, in a perfect layer that left its fragments no free site, and 3 more layers gave no value. The 10 chances that a precursor reacts at a collision were 4.2 decades off, too high in 8, which misses, and is no better than guessing one value for all (rev-vdW-DF2 was 4.0 decades off, too high in 8, and misses). About half of those references are our estimates from the dose that saturates a face, whereas the calculation is for its best site. The 12 chances that H₂ or CH₄ reacts at a collision with a metal were 1.6 decades off, too high in 12, which passes (rev-vdW-DF2 was 1.0 decades off, too high in 10, and passes). The 43 full layers' densities were 27% off, which misses. On metals the outcome was right for 42 of 43 molecules that react on heating, and 18 of 27 that leave whole, which misses. Another 5 of its slowest cases hadn't ended. No rate was checked for a precursor of Mo, Ru or Hf, on a native oxide, or for any precursor on a layer.", "definitions": "Energies are electronic ones, in eV, with no zero-point term. A binding energy, a top and a reaction energy count from the surface and the molecule apart, and are negative where they lie lower. A reaction's top is its highest saddle, or what stands in for one, and its products may lie higher still. Its barrier is that top above the whole molecule's bound state, as it's given. No barrier was searched between that state and the gas or a path's start, so the desorption barrier is taken as the binding's size. A reaction's values are those of the site where its path was followed, and its product may lie lower at another. A table of the fastest reaction's rates takes each method's own fastest at each temperature. A star marks what is bound to the surface, and ·H a molecule or ligand that has taken up a hydrogen.", "rates": {"about": "Rates are by transition-state theory, from each named method's energies on r²SCAN+rVV10's structures, with a value for each temperature. The spread is the range of the methods' logarithms. rev-vdW-DF2 and optB88-vdW are close kin, so their agreement shows little. Gases are ideal, with their translation, rigid rotation, symmetry number and spin. Calculated vibrations are r²SCAN+rVV10's harmonic ones, of the whole molecule and of the surface's light atoms that it engages. A small imaginary one counts as real, and any under 50 cm⁻¹ is raised to that. Estimated vibrations come from a rule of ours, which turns a gas's rigid motions into soft vibrations and is fitted to calculated ones, so their prefactors are only typical ones. On 919 calculated states, most of them outside that fit, it misses the free energy's thermal part by 12% on average (about 13-fold in a rate at 280 °C), and by far more with bulky ligands, so it's shifted to match a like calculated state where there is one. Every site is taken to cover 0.2 nm², to match the calculated one, to ignore its neighbours and to trap each molecule that strikes it while it's empty. Desorption follows from that by detailed balance. “At once” marks a constant over kT/h, about 10¹³ s⁻¹, where this theory fails and no spread is given. A reaction's rate is how fast an unreacted site is converted for good, if that were its only reaction. A product can fall back until its by-product leaves, or until a further step uses it up, which is assumed to take a second. Only the time that a site spends unreacted is counted, unless a reaction's note says otherwise, so a rate can exceed that step's. A reaction with no barrier, whose product lies below the bound molecule, is taken straight from the gas, with no wait as that molecule, so its rate is an upper limit. An H atom that splits off an arriving molecule on a metal is assumed not to return. The rate includes the wait for a molecule, so it can't exceed the collisions, and methods that all reach that limit may still differ on the barrier. Tunnelling, other conformers and a weakly bound molecule's free gliding are left out, so the spread isn't the whole error. These are single steps on an ideal face, and not rates of growth.", "celsius": [250, 400, 550], "pressures_Pa": {"precursor": 10, "co-reactant": 100}}, "surfaces": {"Mo(110)": {"is": "bare Mo(110)", "work_function_eV": {"r²SCAN+rVV10": 4.74}}, "H-terminated Si₃N₄": {"is": "β-Si₃N₄(0001) with 6.0 Si–H and 6.0 NH per nm²", "note": "The crystal's own narrow channels run straight through the slab, to its held back.", "slab's_band_edges_from_the_vacuum_eV": {"r²SCAN+rVV10": {"highest_filled": -5.17, "lowest_empty": -0.59}, "HSE06-D3(BJ)": {"highest_filled": -5.73, "lowest_empty": -0.74}}}}, "precursor_on_the_clean_surfaces": {"Mo(110)": {"cell": "1.12 nm², 64 atoms before the gas, 3×3 k-points and 510 eV", "doubts": ["Some of these results are doubtful; see the notes after them."], "whole_molecule": {"held_by": "4 bonds between its Mo and the face's Mo and 8 bonds between its Cl and the face's Mo", "shortest_distances_Å": {"its Mo to the face's Mo": 2.58, "its Cl to the face's Mo": 2.41}, "its_most_stretched_bond": "Mo–Cl, by 16%", "bader_charge_of_the_bound_molecule_e": -1.8, "binding_energy_eV": {"r²SCAN+rVV10": -6.78, "rev-vdW-DF2": -6.31, "optB88-vdW": -6.23, "spread": "0.55 eV (8%)"}, "vibrations": "calculated", "desorption": {"log10_prefactor_per_second_at_400_C": 17.4, "log10_rate_constant_per_second": {"r²SCAN+rVV10": [-46.6, -32.3, -23.3], "rev-vdW-DF2": [-42.0, -28.8, -20.4], "optB88-vdW": [-41.3, -28.2, -19.9], "spread": [5.3, 4.1, 3.4]}}}, "fastest_reaction_by_r²SCAN+rVV10_at_400_C": {"equation": "MoCl₅ → MoCl₄* + Cl*", "doubts": ["Some of these results are doubtful; see the notes after them."], "sort": "scission of its Mo–Cl bond", "bader_charge_of_the_gas's_atoms_at_its_end_e": -2.19, "reaction_energy_eV": {"r²SCAN+rVV10": -7.56, "rev-vdW-DF2": -6.98, "optB88-vdW": -6.85, "spread": "0.71 eV (9%)"}, "vibrations": "calculated", "notes_on_the_results": {"doubts": ["No barrier was found on the path to its product, so its rate is an upper limit."]}}, "log10_rate_of_the_fastest_reaction_per_site_per_second": {"r²SCAN+rVV10": [4.1, 4.1, 4.0], "rev-vdW-DF2": [4.1, 4.1, 4.0], "optB88-vdW": [4.1, 4.1, 4.0], "spread": [0.0, 0.0, 0.0]}, "notes_on_the_results": {"doubts": ["The search for poses also met a reacted state (MoCl₅ → MoCl₃* + Cl* + Cl*) at about -7.7 eV in r²SCAN+rVV10, below the bound molecule and every product on the surface that is given. No path to it is given, so the molecule may be held more firmly than these values and rates suggest."]}}, "H-terminated Si₃N₄": {"cell": "1.50 nm², 141 atoms before the gas, 1×1 k-points and 510 eV", "doubts": ["Some of these results are doubtful; see the notes after them."], "whole_molecule": "No adsorbed state in which it stays whole is given.", "fastest_reaction_by_r²SCAN+rVV10_at_400_C": {"equation": "Si–H* + MoCl₅ → Si–Cl* + MoHCl₄", "sort": "a swap of its Cl for the hydrogen of the face's Si–H", "lengths_at_its_top_Å": {"Si–H, parting": 2.03, "Si–Cl, forming": 2.35, "Mo–H, forming": 1.72}, "top_eV": {"r²SCAN+rVV10": 0.3, "rev-vdW-DF2": 0.41, "optB88-vdW": 0.3, "HSE06-D3(BJ)": -0.08, "spread": "0.49 eV (163%)"}, "reaction_energy_with_the_by_product_in_the_gas_eV": {"r²SCAN+rVV10": -0.32, "rev-vdW-DF2": -0.23, "optB88-vdW": -0.21, "HSE06-D3(BJ)": -0.51, "spread": "0.30 eV (94%)"}, "desorption_barrier_of_the_by_product_eV": {"r²SCAN+rVV10": 0.48, "rev-vdW-DF2": 0.4, "optB88-vdW": 0.55, "HSE06-D3(BJ)": 0.65, "spread": "0.25 eV (52%)"}, "vibrations": "calculated and estimated"}, "log10_rate_of_the_fastest_reaction_per_site_per_second": {"r²SCAN+rVV10": [-5.0, -4.2, -3.7], "rev-vdW-DF2": [-6.0, -5.0, -4.2], "optB88-vdW": [-4.9, -4.2, -3.5], "HSE06-D3(BJ)": [-1.3, -1.3, -1.3], "spread": [4.7, 3.7, 2.9]}, "other_reactions": [{"equation": "Si–H* + MoCl₅ → Si–MoCl₄* + HCl", "doubts": ["Its top is the highest structure on the lowest way through all that DFT's search calculated, and may be no true saddle."], "r²SCAN+rVV10": {"top_eV": 0.56, "reaction_energy_with_the_by_product_in_the_gas_eV": 0.32}}], "notes_on_the_results": {"doubts": ["No bound state is given, since the lowest pose that seemed whole has one or more of its halogens bonded to the face, and so has reacted."]}}}, "co_reactant_on_the_clean_surface": {"Mo(110)": {"cell": "1.12 nm², 64 atoms before the gas, 3×3 k-points and 510 eV", "whole_molecule": {"held_by": "2 bonds between its H and the face's Mo", "shortest_distances_Å": {"its H to the face's Mo": 1.88}, "its_most_stretched_bond": "H–H, by 17%", "bader_charge_of_the_bound_molecule_e": -0.17, "binding_energy_eV": {"r²SCAN+rVV10": -0.5, "rev-vdW-DF2": -0.4, "optB88-vdW": -0.35, "spread": "0.15 eV (30%)"}, "vibrations": "calculated", "desorption": {"log10_prefactor_per_second_at_400_C": 14.4, "log10_rate_constant_per_second": {"r²SCAN+rVV10": [10.2, 11.2, 11.7], "rev-vdW-DF2": [11.1, 11.9, 12.3], "optB88-vdW": [11.6, 12.3, 12.6], "spread": [1.4, 1.1, 0.9]}}}, "fastest_reaction_by_r²SCAN+rVV10_at_400_C": {"equation": "H₂ → H* + H*", "doubts": ["Some of these results are doubtful; see the notes after them."], "sort": "scission of its H–H bond", "lengths_at_its_top_Å": {"H–H, parting": 1.06}, "bader_charge_of_the_gas's_atoms_at_its_end_e": -0.98, "barrier_eV": {"r²SCAN+rVV10": 0.05, "rev-vdW-DF2": 0.07, "optB88-vdW": 0.08, "spread": "0.03 eV"}, "top_eV": {"r²SCAN+rVV10": -0.45, "rev-vdW-DF2": -0.34, "optB88-vdW": -0.27, "spread": "0.18 eV (40%)"}, "reaction_energy_eV": {"r²SCAN+rVV10": -1.62, "rev-vdW-DF2": -1.41, "optB88-vdW": -1.33, "spread": "0.29 eV (18%)"}, "vibrations": "calculated", "log10_prefactor_per_second_at_400_C": 13.0, "notes_on_the_results": {"doubts": ["By r²SCAN+rVV10 at 400 °C its H could return within a second, so its rate holds only if that H is carried off."]}}, "log10_rate_of_the_fastest_reaction_per_site_per_second": {"r²SCAN+rVV10": [6.2, 6.2, 6.1], "rev-vdW-DF2": [6.2, 6.1, 6.0], "optB88-vdW": [6.2, 6.0, 5.9], "spread": [0.0, 0.2, 0.2]}}}, "comparison": {"about": "These are calculated steps on ideal slabs, and no forecast of whether or where a film grows, even where the methods agree. A rule that we built on such steps called 22 of 50 published cases of selective deposition rightly (44%), where always saying “no selectivity” gets 25. What follows comes from the same states as the rates above. The precursor's uptake is how often an empty site gains it for at least a second. Where the bound molecule stays that long, every collision is assumed to count, less any that a calculated saddle before that state turns back. Otherwise it's the collisions times the chance of its likeliest reaction that leaves its central atom there. It has a range where a product can fall back or carry that atom off, or where the whole molecule, if it ignored its neighbours, would fill most sites but leaves within a second, as the further step that uses that state up takes a second or no time. Where r²SCAN+rVV10 has a by-product leave within that second, its calculated exit is the further step, and gives no range.", "log10_of_the_precursor's_uptake_on_Mo(110)_over_that_on_H-terminated Si₃N₄": {"r²SCAN+rVV10": ["9.1 to 10.2", 8.8, 7.9], "rev-vdW-DF2": [10.7, 9.2, 8.2], "optB88-vdW": [9.6, 8.4, 7.6], "spread": [1.6, 0.8, 0.6]}, "at_400_C": "By r²SCAN+rVV10, on Mo(110) the precursor binds by 6.8 eV and stays, and is assumed to be taken up at every collision, which is an upper limit, as any barrier on its way in is left out. On H-terminated Si₃N₄ the precursor is taken up by reacting (Si–H* + MoCl₅ → Si–MoCl₄* + HCl), at very roughly 10^-5 s⁻¹. On H-terminated Si₃N₄ the top is approximate, so the rate is rough. Its calculated uptake is at least tenfold faster on Mo(110) by all 3 methods."}, "run_times": {"about": "Measured hours of all the calculations that this pair draws on, most of which other records share. A card is a GPU.", "programs": ["dft", "dft", "PET-MAD-S 1.6.0", "simple-dftd3 1.7"], "r²SCAN+rVV10": {"core_hours": 468.4}, "rev-vdW-DF2": {"core_hours": 15.99}, "optB88-vdW": {"core_hours": 15.97}, "HSE06-D3(BJ)": {"core_hours": 36.56}, "ωB97M-V": {"core_hours": 13.24}, "searches, and other runs": {"core_hours": 92.72, "card_hours": 0.06}}}